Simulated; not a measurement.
{"formula": "Mo5As4", "space_group": "I4/m", "property": "orbital make-up of the electronic states", "method": {"name": "r²SCAN, with Löwdin's projections of the states", "program": "our DFT code", "known_error": "In our tests on 61 crystals, our DFT code and VASP agreed within 0.05 eV on a centre and 1 point on a share nine times in ten, but another choice of orbitals often changes a share by 10 to 60% of itself, and typically moves a centre by 0.1 eV, or by 0.3 for an early metal's d and 0.7 for a metal's p."}, "notes": ["Our DFT code projects the states on free atoms' orbitals, made orthogonal by Löwdin's method, and our own script averages over energy, so counts and shares are approximate.", "A shell's centre is the mean energy of the middle 80% of its filled states, over all its element's atoms, and its marks are the means around their 10% and 90% points. Its count includes its share of the bonds, so a formally empty shell has one too.", "Energies are from the Fermi level, and states are counted down to −17 eV. A shell may have gaps between its marks, so its centre is a mean and needn't be a level. Weight in a distant band can pull a mark far out, and the centre too.", "Densities of states are of both spins, and are converged to about 5%, except beside narrow peaks and in dips. Those at the Fermi level are averaged over about 0.1 eV, so beside a steep edge they take in its tail.", "The rest of the states lies in shells that aren't named, such as most elements' outer s, or in no orbital, as between the atoms. Most metals' empty p shells aren't projected on, so their neighbours' counts and shares take in part of that weight."], "caution": "The crystal's structure or ground state is in some doubt; see the notes after the results.", "structure": {"cell": {"a": 9.62, "c": 3.296}, "sites": [["Mo", "2a", 0, 0, 0], ["Mo", "8h", 0.299, 0.38, 0], ["As", "8h", 0.0579, 0.2846, 0]], "relaxed_in": "r²SCAN", "starting_structure": "a calculated one from the Materials Project"}, "values": {"filled_shells": {"Mo 4d": {"electrons_per_atom": 5.4, "centre_eV": -3.06, "lower_mark_eV": -6.5, "upper_mark_eV": -0.8}, "As 4s": {"electrons_per_atom": 1.5, "centre_eV": -12.0, "lower_mark_eV": -13.0, "upper_mark_eV": -7.4}, "As 4p": {"electrons_per_atom": 3.3, "centre_eV": -4.34, "lower_mark_eV": -6.3, "upper_mark_eV": -2.1}}, "states_at_the_fermi_level_per_eV_per_atom": 0.41, "mean_states_per_eV_per_atom_in_ranges_from_the_fermi_level": {"−1.5 to 0 eV": 0.44, "−0.3 to 0 eV": 0.41, "0 to 0.3 eV": 0.44, "0 to 1.5 eV": 0.73}, "shares_at_the_fermi_level_percent": {"Mo 4d": 85, "As 4p": 10, "As 4s": 1, "the rest": 4}, "states_at_the_fermi_level_per_eV_per_atom_of_its_element": {"Mo 4d": 0.62, "As 4s": 0.01, "As 4p": 0.092}}, "ground_state": {"method": "r²SCAN", "program": "our DFT code", "energy_above_hull_meV_per_atom": 0, "magnetic_order": "none"}, "notes_on_the_results": {"notes": ["Within 1.5 eV of the Fermi level the density of states, per eV and atom and averaged over about 0.1 eV, is highest (1.13) at the upper end of that range. Within 1.5 eV of the Fermi level it is lowest (0.37) at −1.30 eV.", "The remaining notes are on the crystal's structure and ground state.", "Learned potentials relaxed some other structures of this formula and put them higher, and DFT didn't calculate them, so one may still be lower."]}, "run_times": {"this_property": ["Our DFT code, r²SCAN single point with density of states (9 atoms, 11×11×11 k-mesh, 21×21×21 k-mesh for the density of states): 38 s on 16 vCPUs (AMD EPYC)."]}}